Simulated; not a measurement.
{"formula": "LiSrGaP2", "space_group": "C2/m", "property": "effective masses", "method": {"name": "r²SCAN without spin–orbit coupling or phonons, as the bare bands' conductivity masses, averaged over each edge's carriers at 300 K", "program": "The DFT code and BoltzTraP2 26.3.1", "known_error": "In our tests against HSE06 with spin–orbit coupling, r²SCAN's mean masses were 8% off for the electrons of 12 semiconductors and 13% off for the holes of nine, which were mostly too light."}, "notes": ["A carrier's mass is the harmonic mean over directions.", "The distance to the next band is the least at one k-point, among the states within 0.1 eV of the edge.", "Coordinates of k are in the reciprocal axes of the conventional cell."], "structure": {"cell": {"a": 13.013, "b": 4.015, "c": 9.755, "beta": 124.55}, "sites": [["Li", "4i", 0.1483, 0, 0.4273], ["Sr", "4i", 0.3106, 0, 0.8564], ["Ga", "4i", 0.4638, 0, 0.3161], ["P", "4i", 0.0612, 0, 0.8464], ["P", "4i", 0.3362, 0, 0.419]], "relaxed_in": "r²SCAN", "starting_structure": "a calculated one from the Alexandria database"}, "values": {"electron_mass_mₑ": 0.35, "electron_masses_by_direction_mₑ": {"along b": 0.13, "at 6° from c": 2.1, "at 6° from the normal to the bc plane": 3.3}, "electron_density_of_states_mass_mₑ": 1.0, "effective_density_of_conduction_states_at_300_K_per_cm3": 2.6e+19, "conduction_bottom_at": "zone-boundary point k = (1, 0, 0)", "distance_to_the_next_conduction_band_eV": 0.53, "hole_mass_mₑ": 0.47, "hole_masses_by_direction_mₑ": {"along b": 0.26, "at 8° from c": 0.66, "at 8° from the normal to the bc plane": 0.96}, "hole_density_of_states_mass_mₑ": 1.6, "effective_density_of_valence_states_at_300_K_per_cm3": 4.9e+19, "valence_top_at": "near k = (0.43, 0, −0.14)", "distance_to_the_next_valence_band_eV": 0.01}, "ground_state": {"method": "r²SCAN", "program": "dft", "energy_above_hull_meV_per_atom": 59, "magnetic_order": "none"}, "notes_on_the_results": {"notes": ["The valence band comes within 0.02 eV of its top at Γ too.", "The remaining notes are on the crystal's structure and ground state.", "The crystal lies 59 meV per atom above another structure of this formula, one from our own calculations in space group P2_1/c.", "At its size, the gap in r²SCAN is typically 20 to 40% too narrow, by our tests, and can be under half the real one."]}, "run_times": {"this_property": ["r²SCAN single point with band energies, 3 runs (10 atoms, 48 k-points): from 8 s (bands at 26 k-points) to 19 s (bands at 69 k-points) on 4 vCPUs (Intel Xeon), summing to 35 s.", "r²SCAN single point with band energies, 4 runs (10 atoms, 48 k-points): from 3 s (bands at 258 k-points) to 13 s (bands at 320 k-points) on 16 vCPUs, summing to 36 s.", "BoltzTraP2, band interpolation and Boltzmann transport (10 atoms, 5 bands, 607 irreducible k-points): 24 s on 4 vCPUs (AMD EPYC).", "Together these used 14 vCPU-minutes."]}}